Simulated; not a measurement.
{"formula": "NaPd3Ge2", "space_group": "Imma", "property": "relaxed structure and formation energy", "method": {"name": "r²SCAN", "program": "dft", "known_error": "On alloys and other crystals with few anions or none in our tests, it missed measured formation enthalpies by 0.05 eV per atom and volumes by 1.5% on average. Its competing phases and elements may have used one too. Put on one zero, their energies agreed within 0.13 meV per atom in nine of ten, but about one magnetic run in fifty ended in another state."}, "notes": ["A learned potential took the relaxation's first steps, and DFT finished it. No distortion of lower symmetry was looked for, except any that an order of spins or orbitals brings, so the crystal may be unstable against one.", "The hull is built from a list of measured and predicted phases of these elements, in the same method. Most of those were relaxed by a learned potential and then loosely by DFT, which in a few left the potential's cell as it was.", "In our tests the cohesive energies of 22 transition metals missed by 0.4 eV per atom on average, and a compound carries its elements' errors in proportion.", "The states at the Fermi level are averaged over about 0.1 eV.", "A label such as Pd1 counts that element's sites, in the structure's order.", "The relaxed crystal is itself among the listed phases, one from the Materials Project."], "values": {"formation_energy_eV_per_atom": -0.504, "energy_above_hull_meV_per_atom": 0, "cohesive_energy_eV_per_atom": 4.03, "band_gap_eV": 0.0, "states_at_fermi_level_per_eV_per_atom": 0.2, "unenhanced_sommerfeld_coefficient_mJ_per_K2_per_mol_of_atoms": 0.46, "density_g_per_cm3": 7.65, "volume_Å3_per_atom": 17.65, "magnetic_order": "none", "dimensions_of_bonding": 3, "is_polar": false, "nearest_neighbours_Å": {"Pd–Ge": 2.47, "Na–Pd": 3.15}, "neighbours": {"Na": "12 Pd at 3.15 to 3.71 Å, 6 Ge (2 at 3.24, 2 at 3.34 and 2 at 3.50 Å) and 2 Na at 3.67 Å", "Pd1": "4 Ge at 2.53 Å, 4 Pd at 2.91 Å and 4 Na (2 at 3.24 and 2 at 3.61 Å)", "Pd2": "4 Ge (2 at 2.47 and 2 at 2.56 Å), 5 Pd (2 at 2.91, 1 at 2.93 and 2 at 2.99 Å) and 4 Na (2 at 3.15 and 2 at 3.71 Å)", "Ge": "6 Pd (2 at 2.47, 2 at 2.53 and 2 at 2.56 Å), 1 Ge at 2.67 Å and 3 Na (1 at 3.24, 1 at 3.34 and 1 at 3.50 Å) [1 more Ge at 3.43 Å]"}, "lowest_mixture_of_other_formulas": [{"formula": "NaPd5Ge3", "space_group": "Pnma", "share_of_atoms": 0.75, "formation_energy_eV_per_atom": -0.506, "structure_is_by_analogy": true}, {"formula": "NaPdGe", "space_group": "P4/nmm", "share_of_atoms": 0.25, "formation_energy_eV_per_atom": -0.396, "structure_is_from": "Alexandria"}], "energy_above_that_mixture_meV_per_atom": -26}, "structure": {"cell": {"a": 7.294, "b": 10.011, "c": 5.8}, "sites": [["Na", "4e", 0, 0.25, 0.7126], ["Pd", "4c", 0.25, 0.25, 0.25], ["Pd", "8f", 0.2991, 0, 0], ["Ge", "8h", 0, 0.0786, 0.1859]], "relaxed_in": "r²SCAN", "before_relaxation": {"source": "a calculated one from the Open Quantum Materials Database", "space_group": "Imma", "cell": {"a": 7.35, "b": 10.121, "c": 5.867}, "sites": [["Na", "4e", 0, 0.25, 0.7148], ["Pd", "4c", 0.25, 0.25, 0.25], ["Pd", "8f", 0.2982, 0, 0], ["Ge", "8h", 0, 0.079, 0.1873]]}}, "notes_on_the_results": {"notes": ["The formation energy is relative to bcc Na, fcc Pd (ferromagnetic in r²SCAN, unlike the real metal; the moments lower it by about 10 meV per atom) and diamond Ge.", "Another structure of this formula, one built by analogy with a form of NaPd₃Si₂, in space group Imm2, is level with the crystal, and has nearly the same volume.", "No lower state came from starting with parallel spins.", "Its electrons could fill whole bands, but these overlap the next by at least 0.85 eV."]}, "run_times": {"relaxation_and_ground_state": ["The learned potential PET-MAD, first guess at the structure, which DFT may not use (12 atoms): 11 s on 4 vCPUs (Intel Xeon).", "r²SCAN single point, 4 runs (12 atoms): from 14 s (144 k-points, light settings) to 22 s (144 k-points, spin-polarised, light settings) on 4 vCPUs (AMD EPYC), summing to 74 s.", "r²SCAN single point (12 atoms, 576 k-points): 14 s on 16 vCPUs (AMD EPYC).", "r²SCAN relaxation, 2 runs (12 atoms): 15 s (192 k-points, 5 steps) and 18 s (576 k-points, 4 steps) on 16 vCPUs (AMD EPYC).", "r²SCAN single point with band energies (12 atoms, 240 k-points, bands at 188 k-points): 23 s on 16 vCPUs (AMD EPYC).", "Together these used 24 vCPU-minutes."]}}